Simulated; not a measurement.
{"material": "amorphous SiO₂/largely crystalline HfO₂ with an oxide layer of 75% C and 25% Lu", "family": "dipole layers between amorphous silica and largely crystalline hafnia", "design": {"dopant": "Lu", "codopant": "C", "share": 75}, "added_cations_1e14_per_cm2": {"C": 5.44, "Lu": 1.81}, "method": "Learned potentials made this structure. NEP89 quenched the two films, and PET-MAD relaxed them, and then, with every mass set to 25 u, melted the middle of the stack at 5000 K, held it at 3200 K for 4.5 ps, cooled it to 1400 K in 9 ps and then to 100 K, and relaxed it. r²SCAN at 500 eV (PAW, Γ point, dipole correction) then relaxed it for up to 12 steps, towards 0.12 eV/Å. Atoms tagged 0 stayed where the potentials put them, and those tagged 2 moved as one body. The undoped stacks' and crystalline oxides' values were calculated beforehand in the DFT code, with the same PAW files. A threshold shift is the vacuum step of a blank, which is the same stack with a layer of HfO₂, less this stack's. In trials with C alone, no chain of bonds joined the silica to the hafnia in 12 of 16 cells. The shift of such a cell is that of two separate faces with the oxide between them, and not of a bonded gate stack. About half of the carbon was free CO₂.", "check_against_measurements": "This method missed its check: for six elements, differences between mean shifts were 0.32 V off, where 0.25 was allowed and predicting no change gives 0.44. That supports a large change's direction, and not its size. The other quantities are unchecked. No measured shift was compared for C. No measured shift was compared for Lu.", "limits": "There is no silicon channel, gate metal or fixed charge, and the layer was put at the interface by hand. The potentials have no explicit long-range electrostatics. PET-MAD's energies favour large dipoles more than r²SCAN's do, so it probably exaggerates differences between layers. The slab's free faces can set its gap. The melt's height is fixed by an assumed volume for each oxide, which the added thickness mostly repeats.", "note": "This is one small glass. Its step scatters from glass to glass by 0.6 to 1.2 V, depending on the layer, so only the mean of many is a prediction. A state's shares are as the DFT code divides it among the atoms, and another division would give other shares.", "zero_of_the_shifts": "The blank only adds HfO₂ to HfO₂, which should shift nothing, yet its vacuum step lies 0.26 ± 0.05 V from that of the stack with no layer, for an unknown cause. So the zero of these shifts is unsure by about that much, and those from the blank were mostly more negative than the measured ones.", "threshold_shift_of_all_cells_V": {"mean": -0.466, "standard_error": 0.112, "cells": 119, "mean_from_the_stack_with_no_layer": -0.196}, "r2SCAN": {"vacuum_step_hafnia_less_silica_eV": -2.455, "slab_gap_eV": 3.292, "highest_filled_state_shares": {"O": 0.9, "Si": 0.04, "Hf": 0.0, "C": 0.0, "Lu": 0.05}, "lowest_empty_state_shares": {"O": 0.39, "Si": 0.0, "Hf": 0.61, "C": 0.0, "Lu": 0.0}, "threshold_shift_V": 1.539, "largest_force_left_eV_per_angstrom": 0.725, "dopants": {"C": {"effective_coordination_number": 2.16, "oxygen_bond_angstrom": 1.182, "share_of_its_oxygens_on_Si": 0.0, "share_of_its_oxygens_on_Hf": 0.23}, "Lu": {"effective_coordination_number": 5.32, "oxygen_bond_angstrom": 2.171, "share_of_its_oxygens_on_Si": 0.18, "share_of_its_oxygens_on_Hf": 0.64}}, "Si_O_Si_bridges": 47, "oxygens_on_one_Si": 2, "O_O_bonds": 0}, "structure_from_the_learned_potentials": {"cell_angstrom": [10.5, 10.5, 31.0], "elements": "O O O O O O O O O O Si O O Si O Si O Si Si Si O O Si O Si Si O O O O O O O O O Si Si Si Si O O O O Si Si Si Si O O O O O O Si O Si Si Si O Si Si O O O Si O O O O O O O O O Hf O O Hf O O O O Hf Hf O Hf Hf O O O O O O O Hf Hf Hf O O O Hf O O O O Hf O O O O O Hf Hf O O O O Hf O O O Hf Hf O O Hf Hf O O O Hf O Hf O O Hf Hf O Hf O Hf O O O C O C O O C O O O O Lu O C O C O Lu O O O O C O", "tags": "11111101011001100110110011000111111010000000110010101101010001010100000021221212222211112112111112211221111222121222221121212211222221111121221111111111111111111111111", "positions_angstrom": [[1.93, 6.147, 12.326], [4.322, 6.82, 13.197], [8.478, 8.764, 13.059], [1.347, 0.481, 10.345], [10.209, 4.979, 11.316], [0.819, 4.406, 13.692], [4.453, 9.65, 7.213], [9.498, 10.296, 11.329], [8.537, 1.467, 6.764], [8.51, 6.938, 11.117], [3.508, 5.692, 12.319], [7.376, 3.233, 5.451], [0.946, 4.693, 7.453], [3.672, 2.556, 12.792], [5.686, 0.074, 10.995], [6.876, 3.673, 9.375], [5.668, 2.308, 6.976], [5.861, 0.272, 12.59], [1.614, 2.038, 10.746], [7.638, 4.477, 6.492], [7.636, 4.593, 10.453], [6.962, 2.117, 9.868], [7.037, 1.801, 6.236], [3.736, 7.984, 9.272], [0.935, 2.782, 13.647], [10.402, 10.31, 9.999], [4.227, 7.091, 6.865], [0.634, 2.072, 7.045], [2.06, 8.692, 7.346], [9.682, 0.209, 14.11], [3.915, 4.192, 12.842], [4.002, 5.811, 10.772], [7.413, 0.621, 12.878], [0.648, 2.385, 12.044], [9.794, 6.519, 13.338], [10.15, 5.696, 7.477], [8.452, 7.238, 12.708], [1.544, 3.213, 7.782], [5.978, 0.838, 9.624], [6.539, 0.26, 5.86], [0.088, 8.867, 9.179], [5.784, 6.479, 8.842], [7.687, 3.846, 7.99], [4.573, 2.698, 8.102], [5.611, 7.726, 12.757], [4.791, 7.0, 10.011], [0.469, 8.68, 7.597], [9.09, 5.178, 6.352], [5.644, 7.776, 11.134], [5.279, 3.87, 9.017], [5.495, 9.292, 13.251], [10.352, 9.984, 6.821], [3.128, 2.231, 11.3], [8.85, 10.307, 12.837], [9.738, 0.863, 8.951], [0.442, 5.546, 12.654], [5.798, 6.813, 7.234], [8.963, 5.542, 10.444], [4.536, 1.378, 9.058], [9.944, 0.983, 7.351], [3.575, 8.362, 7.683], [6.937, 6.872, 13.257], [6.461, 5.6, 6.406], [2.492, 2.284, 13.876], [6.073, 9.755, 7.076], [4.923, 1.535, 13.093], [9.519, 5.755, 8.97], [6.605, 8.215, 6.924], [3.15, 3.108, 7.442], [6.627, 10.364, 8.492], [1.504, 2.949, 9.37], [10.481, 7.232, 7.08], [4.607, 1.289, 23.731], [8.064, 10.191, 19.773], [1.105, 8.01, 25.121], [1.102, 9.264, 23.538], [9.73, 1.217, 17.968], [6.354, 5.425, 24.02], [4.512, 7.359, 19.89], [1.107, 6.538, 23.733], [6.353, 4.051, 25.491], [8.101, 9.266, 23.538], [9.854, 5.427, 24.021], [4.607, 2.758, 25.122], [9.882, 7.875, 21.737], [2.64, 6.538, 19.951], [3.021, 1.085, 20.189], [5.424, 3.251, 16.759], [8.104, 6.541, 23.731], [10.145, 4.002, 17.135], [7.747, 2.179, 20.387], [1.108, 4.012, 23.541], [6.343, 7.802, 21.676], [4.514, 10.177, 19.803], [9.65, 1.033, 19.86], [1.11, 3.947, 21.448], [3.987, 3.957, 18.074], [2.856, 1.611, 25.548], [2.854, 4.052, 25.499], [1.146, 0.219, 19.983], [8.265, 3.807, 21.385], [9.85, 1.612, 25.548], [2.857, 6.862, 25.549], [6.365, 4.798, 21.835], [9.786, 10.405, 21.821], [9.835, 6.512, 20.246], [6.014, 6.41, 17.612], [6.354, 9.302, 25.496], [8.105, 1.294, 23.722], [4.605, 6.54, 23.729], [4.958, 2.028, 20.781], [9.852, 0.176, 24.022], [4.505, 3.795, 21.477], [6.353, 6.859, 25.548], [9.855, 6.862, 25.547], [4.611, 9.265, 23.536], [4.602, 4.013, 23.54], [2.854, 0.176, 24.021], [9.862, 5.168, 21.934], [0.984, 5.176, 19.914], [1.104, 1.288, 23.738], [4.563, 8.835, 21.402], [4.606, 8.01, 25.12], [8.29, 5.046, 19.899], [2.855, 9.303, 25.49], [8.105, 2.76, 25.117], [6.33, 0.794, 19.951], [1.0, 7.749, 19.777], [8.105, 4.018, 23.535], [6.359, 1.609, 25.545], [8.104, 8.01, 25.122], [9.853, 4.053, 25.492], [6.357, 0.173, 24.02], [2.942, 5.218, 21.706], [2.739, 7.92, 21.593], [1.065, 9.147, 21.394], [8.082, 8.947, 21.42], [2.954, 2.458, 18.683], [1.105, 2.762, 25.125], [2.888, 10.406, 21.911], [2.856, 5.424, 24.025], [9.85, 9.303, 25.493], [10.121, 2.731, 20.968], [6.089, 1.53, 18.005], [7.676, 4.365, 14.46], [7.588, 3.79, 13.461], [5.35, 7.206, 17.066], [4.712, 7.978, 16.511], [3.006, 5.622, 18.123], [1.98, 9.312, 13.956], [7.197, 2.063, 16.142], [1.781, 9.281, 12.815], [4.966, 4.546, 19.659], [8.174, 7.585, 19.85], [6.424, 6.323, 20.104], [2.188, 9.33, 15.096], [9.938, 8.956, 16.854], [7.791, 4.938, 15.463], [9.941, 5.08, 17.46], [8.904, 9.373, 16.503], [9.228, 1.276, 15.888], [0.046, 2.426, 14.901], [2.645, 2.667, 21.44], [0.456, 8.556, 17.196], [6.371, 10.356, 21.813], [6.261, 2.269, 16.956], [9.743, 6.176, 17.816]]}, "structure_after_r2SCAN": {"cell_angstrom": [10.5, 10.5, 31.0], "elements": "O O O O O O O O O O Si O O Si O Si O Si Si Si O O Si O Si Si O O O O O O O O O Si Si Si Si O O O O Si Si Si Si O O O O O O Si O Si Si Si O Si Si O O O Si O O O O O O O O O Hf O O Hf O O O O Hf Hf O Hf Hf O O O O O O O Hf Hf Hf O O O Hf O O O O Hf O O O O O Hf Hf O O O O Hf O O O Hf Hf O O Hf Hf O O O Hf O Hf O O Hf Hf O Hf O Hf O O O C O C O O C O O O O Lu O C O C O Lu O O O O C O", "tags": "11111101011001100110110011000111111010000000110010101101010001010100000021221212222211112112111112211221111222121222221121212211222221111121221111111111111111111111111", "positions_angstrom": [[1.915, 6.042, 12.429], [4.289, 6.863, 13.204], [8.238, 8.726, 12.78], [1.406, 0.47, 10.297], [10.218, 4.96, 11.327], [0.626, 4.336, 13.762], [4.453, 9.65, 7.213], [9.581, 10.293, 11.316], [8.537, 1.467, 6.764], [8.463, 6.861, 11.084], [3.517, 5.708, 12.33], [7.376, 3.233, 5.451], [0.946, 4.693, 7.453], [3.769, 2.594, 12.749], [5.731, 0.073, 11.004], [6.876, 3.673, 9.375], [5.668, 2.308, 6.976], [5.925, 0.274, 12.593], [1.689, 2.02, 10.708], [7.638, 4.477, 6.492], [7.654, 4.54, 10.469], [6.96, 2.114, 9.858], [7.037, 1.801, 6.236], [3.736, 7.984, 9.272], [0.994, 2.748, 13.596], [10.447, 10.316, 9.971], [4.227, 7.091, 6.865], [0.634, 2.072, 7.045], [2.06, 8.692, 7.346], [9.75, -0.228, 14.041], [4.027, 4.221, 12.809], [3.955, 5.845, 10.773], [7.49, 0.626, 12.877], [0.74, 2.378, 12.005], [9.744, 6.538, 13.324], [10.15, 5.696, 7.477], [8.374, 7.172, 12.657], [1.544, 3.213, 7.782], [5.978, 0.838, 9.624], [6.539, 0.26, 5.86], [0.088, 8.867, 9.179], [5.784, 6.479, 8.842], [7.687, 3.846, 7.99], [4.573, 2.698, 8.102], [5.606, 7.733, 12.77], [4.79, 7.006, 10.011], [0.469, 8.68, 7.597], [9.09, 5.178, 6.352], [5.646, 7.766, 11.147], [5.279, 3.87, 9.017], [5.525, 9.306, 13.265], [10.352, 9.984, 6.821], [3.196, 2.236, 11.278], [8.849, 10.192, 12.754], [9.738, 0.863, 8.951], [0.392, 5.511, 12.697], [5.798, 6.813, 7.234], [8.973, 5.488, 10.433], [4.536, 1.378, 9.058], [9.944, 0.983, 7.351], [3.575, 8.362, 7.683], [6.89, 6.801, 13.283], [6.461, 5.6, 6.406], [2.591, 2.399, 13.861], [6.073, 9.755, 7.076], [5.002, 1.56, 13.081], [9.519, 5.755, 8.97], [6.605, 8.215, 6.924], [3.15, 3.108, 7.442], [6.627, 10.364, 8.492], [1.504, 2.949, 9.37], [10.481, 7.232, 7.08], [4.737, 0.244, 23.401], [8.176, 9.202, 19.455], [1.235, 6.965, 24.79], [1.232, 8.219, 23.207], [9.984, 0.234, 17.771], [6.484, 4.381, 23.69], [4.631, 6.39, 19.557], [1.237, 5.494, 23.403], [6.483, 3.006, 25.16], [8.231, 8.221, 23.208], [9.985, 4.382, 23.69], [4.737, 1.714, 24.792], [10.013, 6.876, 21.403], [2.768, 5.553, 19.614], [3.152, 0.099, 19.855], [5.548, 2.453, 16.434], [8.234, 5.497, 23.4], [9.941, 2.953, 17.179], [7.882, 1.174, 20.11], [1.238, 2.968, 23.21], [6.466, 6.79, 21.336], [4.662, 9.201, 19.45], [9.78, 0.031, 19.634], [1.245, 2.95, 21.122], [4.018, 3.012, 17.697], [2.987, 0.566, 25.218], [2.984, 3.007, 25.169], [1.286, -0.778, 19.715], [8.397, 2.83, 21.043], [9.98, 0.567, 25.218], [2.987, 5.818, 25.218], [6.488, 3.796, 21.485], [9.909, 9.386, 21.514], [9.971, 5.539, 19.914], [6.239, 5.694, 17.32], [6.484, 8.258, 25.166], [8.235, 0.249, 23.392], [4.735, 5.496, 23.399], [5.091, 1.024, 20.489], [9.982, -0.869, 23.691], [4.62, 2.798, 21.131], [6.484, 5.815, 25.217], [9.985, 5.817, 25.216], [4.741, 8.22, 23.205], [4.732, 2.969, 23.209], [2.984, -0.868, 23.69], [9.99, 4.174, 21.603], [1.113, 4.188, 19.593], [1.234, 0.244, 23.407], [4.697, 7.851, 21.057], [4.736, 6.965, 24.79], [8.431, 4.047, 19.541], [2.985, 8.258, 25.159], [8.235, 1.715, 24.786], [6.455, -0.174, 19.608], [1.135, 6.774, 19.43], [8.235, 2.973, 23.204], [6.489, 0.564, 25.215], [8.234, 6.966, 24.791], [9.983, 3.009, 25.162], [6.487, -0.871, 23.69], [3.057, 4.212, 21.392], [2.869, 6.914, 21.269], [1.212, 8.134, 21.064], [8.189, 7.938, 21.085], [3.064, 1.503, 18.396], [1.235, 1.717, 24.794], [3.05, 9.389, 21.581], [2.986, 4.379, 23.695], [9.98, 8.258, 25.163], [10.246, 1.742, 20.682], [6.214, 0.788, 17.755], [7.944, 4.091, 14.381], [7.84, 3.698, 13.3], [5.621, 6.549, 16.81], [5.034, 7.391, 16.295], [3.09, 4.693, 17.778], [2.069, 9.884, 14.23], [7.47, 1.424, 16.032], [2.184, 9.776, 13.075], [5.013, 3.574, 19.302], [8.301, 6.588, 19.518], [6.534, 5.326, 19.744], [1.984, 9.989, 15.391], [9.457, 8.136, 16.281], [8.051, 4.504, 15.462], [9.964, 4.097, 17.319], [8.377, 8.585, 16.191], [9.533, 0.786, 15.822], [0.176, 2.113, 14.778], [2.767, 1.661, 21.122], [0.026, 7.714, 16.384], [6.489, 9.343, 21.48], [6.44, 1.541, 16.729], [10.007, 5.256, 17.503]]}, "run_times": ["melt and quench of 2 cells with the learned potential PET-MAD, 64 runs (167 atoms): 2,391 to 5,762 s each on 4 vCPUs (AMD EPYC, Intel Xeon).", "r²SCAN relaxation, 122 runs (167 atoms): 195 to 1,183 s each on 16 vCPUs (AMD EPYC, Intel Xeon).", "HSE06 single point, 4 runs (167 atoms): 502 to 599 s each on 16 vCPUs (AMD EPYC).", "r²SCAN relaxation (167 atoms): 534 s on 16 vCPUs (AMD EPYC)."]}